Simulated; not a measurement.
{"formula": "C8H8FNO", "space_group": "Cc", "property": "electric field gradients and quadrupole couplings", "method": {"name": "r²SCAN+rVV10", "program": "dft", "known_error": "In our tests on 74 crystals, 83 quadrupole couplings of various elements lay typically 10% from the measured ones, and within 25% four times in five, though small ones can be far off."}, "notes": ["The gradients are for atoms at rest. Vzz is the tensor's principal value of largest size. A coupling is the size of eQVzz/h, for the isotope's tabulated quadrupole moment Q (Stone, IAEA, INDC(NDS)-0833, 2021). A site's number counts its element's sites in the structure's order.", "Our tests had no ²H, and no ¹⁴N in a molecule. Where water or a CH₃, NH₃ or NH₄ group turns, a measured coupling is an average, and can be far smaller.", "The remaining notes are on the crystal's structure and ground state.", "In a crystal of molecules, the gap in r²SCAN+rVV10 was typically 35 to 45% narrower than by G₀W₀ in our tests."], "caution": "Some of these results are doubtful; see the notes after them.", "structure": {"cell": {"a": 4.494, "b": 16.937, "c": 9.427, "beta": 94.32}, "sites": [["C", "4a", 0, 0.012, 0], ["C", "4a", 0.07, 0.3821, 0.0729], ["C", "4a", 0.0653, 0.3518, 0.822], ["C", "4a", 0.172, 0.3973, 0.939], ["C", "4a", 0.2113, 0.0678, 0.9356], ["C", "4a", 0.2627, 0.2216, 0.4709], ["C", "4a", 0.3628, 0.1778, 0.5884], ["C", "4a", 0.3599, 0.208, 0.3373], ["H", "4a", 0.1186, 0.1274, 0.9388], ["H", "4a", 0.1516, 0.417, 0.1635], ["H", "4a", 0.1456, 0.3637, 0.7186], ["H", "4a", 0.2524, 0.0527, 0.8265], ["H", "4a", 0.2796, 0.1902, 0.691], ["H", "4a", 0.2752, 0.2429, 0.2468], ["H", "4a", 0.4206, 0.0683, 1.0022], ["H", "4a", 0.4377, 0.4579, 0.8092], ["O", "4a", 0.4386, 0.481, 0.6249], ["N", "4a", 0.3805, 0.4557, 0.9117], ["F", "4a", 0.0607, 0.2797, 0.4866]], "relaxed_in": "r²SCAN+rVV10", "starting_structure": "a measured one from the Crystallography Open Database"}, "values": {"sites": {"C1": {"Vzz_1e21_V_per_m2": 3.54, "asymmetry": 0.58}, "C2": {"Vzz_1e21_V_per_m2": 2.51, "asymmetry": 0.33}, "C3": {"Vzz_1e21_V_per_m2": 2.47, "asymmetry": 0.15}, "C4": {"Vzz_1e21_V_per_m2": -2.76, "asymmetry": 0.07}, "C5": {"Vzz_1e21_V_per_m2": 0.84, "asymmetry": 0.46}, "C6": {"Vzz_1e21_V_per_m2": -4.28, "asymmetry": 0.99}, "C7": {"Vzz_1e21_V_per_m2": 2.26, "asymmetry": 0.18}, "C8": {"Vzz_1e21_V_per_m2": 2.36, "asymmetry": 0.18}, "H1": {"Vzz_1e21_V_per_m2": 2.79, "asymmetry": 0.03, "isotope": "2H", "quadrupole_coupling_size_MHz": 0.193, "highest_NQR_line_MHz": 0.146}, "H2": {"Vzz_1e21_V_per_m2": 2.9, "asymmetry": 0.05, "isotope": "2H", "quadrupole_coupling_size_MHz": 0.201, "highest_NQR_line_MHz": 0.153}, "H3": {"Vzz_1e21_V_per_m2": 2.83, "asymmetry": 0.08, "isotope": "2H", "quadrupole_coupling_size_MHz": 0.195, "highest_NQR_line_MHz": 0.15}, "H4": {"Vzz_1e21_V_per_m2": 2.77, "asymmetry": 0.05, "isotope": "2H", "quadrupole_coupling_size_MHz": 0.191, "highest_NQR_line_MHz": 0.146}, "H5": {"Vzz_1e21_V_per_m2": 2.88, "asymmetry": 0.07, "isotope": "2H", "quadrupole_coupling_size_MHz": 0.199, "highest_NQR_line_MHz": 0.152}, "H6": {"Vzz_1e21_V_per_m2": 2.86, "asymmetry": 0.06, "isotope": "2H", "quadrupole_coupling_size_MHz": 0.198, "highest_NQR_line_MHz": 0.151}, "H7": {"Vzz_1e21_V_per_m2": 2.79, "asymmetry": 0.03, "isotope": "2H", "quadrupole_coupling_size_MHz": 0.193, "highest_NQR_line_MHz": 0.146}, "H8": {"Vzz_1e21_V_per_m2": 2.99, "asymmetry": 0.23, "isotope": "2H", "quadrupole_coupling_size_MHz": 0.207, "highest_NQR_line_MHz": 0.167}, "O": {"Vzz_1e21_V_per_m2": -15.0, "asymmetry": 0.33, "isotope": "17O", "quadrupole_coupling_size_MHz": 9.3, "highest_NQR_line_MHz": 2.73}, "N": {"Vzz_1e21_V_per_m2": -6.11, "asymmetry": 0.54, "Vzz_axis": "at 87° to the line to its nearest atom, an H", "isotope": "14N", "quadrupole_coupling_size_MHz": 3.02, "highest_NQR_line_MHz": 2.67}, "F": {"Vzz_1e21_V_per_m2": 27.2, "asymmetry": 0.15}}}, "ground_state": {"method": "r²SCAN+rVV10", "program": "dft", "energy_above_hull_meV_per_atom": 216, "magnetic_order": "none"}, "notes_on_the_results": {"notes": ["By Löwdin's projections, N's p orbital along the axis of Vzz holds 1.56 electrons, and the two across it 1.25 each on average. These counts move charge from anions to cations, so they compare only between sites with like neighbours, and to about 0.03 electron. In our tests such counts followed large changes of a gradient, but not always those of about 10%.", "Where the asymmetry is near 1, Vzz's sign and axis say little."]}, "run_times": {"this_property": ["r²SCAN+rVV10 single point with electric field gradients (38 atoms, 108 k-points): 20 s on 16 vCPUs (AMD EPYC).", "r²SCAN+rVV10 single point (38 atoms, 108 k-points): 24 s on 16 vCPUs (AMD EPYC).", "Together these used 12 vCPU-minutes."]}}